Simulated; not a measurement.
{"formula": "VWRhIr", "space_group": "I-4m2", "property": "electric field gradients and quadrupole couplings", "method": {"name": "r²SCAN", "program": "dft", "known_error": "These runs use's own PAW data, which differ from the ground state's."}, "notes": ["The gradients are for atoms at rest. Vzz is the tensor's principal value of largest size. A coupling is the size of eQVzz/h, for the isotope's tabulated quadrupole moment Q (Stone, IAEA, INDC(NDS)-0833, 2021).", "Spin–orbit coupling is left out, which can move the gradients at and beside W and Ir. In our tests it moved some heavy elements' by next to nothing, and Bi's in Bi₂Se₃ by over half.", "We haven't compared a gradient at W with measurement, so the known error doesn't cover it."], "caution": "Some of these results are doubtful; see the notes after them.", "structure": {"cell": {"a": 3.864, "c": 7.582}, "sites": [["V", "2a", 0, 0, 0], ["W", "2b", 0, 0, 0.5], ["Rh", "2c", 0, 0.5, 0.25], ["Ir", "2d", 0, 0.5, 0.75]], "relaxed_in": "r²SCAN", "starting_structure": "a calculated one from the Alexandria database"}, "values": {"sites": {"V": {"Vzz_1e21_V_per_m2": 2.39, "asymmetry": 0.0, "isotope": "51V", "quadrupole_coupling_size_MHz": 3.0, "highest_NQR_line_MHz": 0.643}, "W": {"Vzz_1e21_V_per_m2": 1.0, "asymmetry": 0.0}, "Rh": {"Vzz_1e21_V_per_m2": 2.43, "asymmetry": 0.0}, "Ir": {"Vzz_1e21_V_per_m2": 1.16, "asymmetry": 0.0, "Vzz_axis": "along c", "isotope": "191Ir", "quadrupole_coupling_size_MHz": 22.9, "highest_NQR_line_MHz": 11.5}}}, "ground_state": {"method": "r²SCAN", "program": "dft", "energy_above_hull_meV_per_atom": 39, "magnetic_order": "none"}, "notes_on_the_results": {"notes": ["By Löwdin's projections in the DFT code, Ir's d orbitals hold 7.89 electrons, and dxy + dx²−y² − (dxz + dyz)/2 − dz² is +0.06, with z along the axis of Vzz. These counts move charge from anions to cations, so they compare only between sites with like neighbours, and to about 0.03 electron. A positive imbalance makes Vzz more positive, but uneven p orbitals, which aren't counted, often outweigh it.", "The gradient at Ir is less sure than the known error says.", "At V, W and Rh, a coarser mesh of k-points may change the gradient by up to a quarter, or by 0.04 × 10²¹ V/m² where it is small."]}, "run_times": {"this_property": ["r²SCAN single point with electric field gradients (4 atoms, 18,000 k-points): 4.1 min on 4 vCPUs (Intel Xeon).", "r²SCAN single point with electric field gradients on a coarser k-mesh as a check (4 atoms, 6,615 k-points): 74 s on 4 vCPUs (Intel Xeon).", "r²SCAN single point (4 atoms, 3,456 k-points): 31 s on 4 vCPUs (AMD EPYC).", "Together these used 23 vCPU-minutes."]}}